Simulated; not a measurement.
{"formula": "TlCl", "space_group": "Pm-3m", "property": "an insulator's gap by GW with its levels iterated, and r²SCAN's screening held", "method": {"name": "evGW₀, starting from the crystal as relaxed in r²SCAN+rVV10", "program": "VASP 6.6.1; our DFT code", "as_run": ["evGW₀, by VASP on top of our DFT code's G₀W₀, on the structure that r²SCAN+rVV10 relaxed in our DFT code, without spin–orbit coupling or phonons. The levels in G are iterated, while the orbitals and the screening stay r²SCAN's."], "by_quantity": ["band gap, least direct gap: evGW₀"], "in_general": "The quasiparticle levels are put back into the Green's function until they reproduce themselves, while the orbitals and the screening stay r²SCAN's. That suits s and p semiconductors, and fails where r²SCAN's bands are poor. Spin–orbit coupling and phonons are left out. On nine simple solids it missed measured gaps, with phonons' effect removed, by 0.1 eV on average and 0.4 at worst. Our DFT code calculates the first step and VASP the further cycles. Our own scripts extrapolate the first step in plane waves and k-points, add the cycles' change, and interpolate onto denser bands."}, "notes": ["evGW₀, by VASP on top of our DFT code's G₀W₀, on the structure that r²SCAN+rVV10 relaxed in our DFT code, without spin–orbit coupling or phonons. The levels in G are iterated, while the orbitals and the screening stay r²SCAN's.", "Convergence: the first step is our DFT code's, extrapolated in its k-mesh and basis. What the cycles add to it is VASP's, on 32 k-points with the screening cut off at 100 eV. The numerical error is about ±0.09 eV, its largest part from the first step's extrapolations.", "Spin–orbit coupling on Tl can narrow the gap by tenths of an eV or more where its p or d states form a band edge, above all a degenerate one."], "structure": {"cell": {"a": 3.794}, "sites": [["Tl", "1a", 0, 0, 0], ["Cl", "1b", 0.5, 0.5, 0.5]], "relaxed_in": "r²SCAN+rVV10", "starting_structure": "a measured one from the Crystallography Open Database"}, "values": {"band_gap_by_evGW₀_in_eV": 3.8, "least_direct_gap_by_evGW₀_in_eV": 3.8}, "notes_on_the_results": {"notes": ["Band gap by evGW₀: 3.80 eV, direct, at X.", "Between the two edge states r²SCAN gives a gap of 2.42 eV, one step of GW from it gives 3.64 and evGW₀ gives 3.80.", "One step keeps only the share Z of the correction, 0.78 at the top and 0.83 at the bottom, and iterating the levels restores part of the rest."], "on_the_method": {"caveats": ["The numerical error is about ±0.09 eV, its largest part from the first step's extrapolations."], "uncertainty_of_the_calculation": {"band gap": "0.09 eV"}}}, "run_times": {"this_calculation": ["Our DFT code, G₀W₀@r²SCAN quasiparticle energies with their ground state, 6 runs (2 atoms): from 6 s (4×4×4 k-mesh, 134 bands, 100 eV screening cutoff) to 8.2 min (2×2×2 k-mesh, 1,006 bands, 400 eV screening cutoff) on 4 vCPUs (Intel Xeon), summing to 19 min.", "Our DFT code, r²SCAN+rVV10 single point with band energies (2 atoms, 256 k-points, bands at 10 k-points): 12 s on 4 vCPUs (Intel Xeon)."]}}